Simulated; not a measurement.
{"formula": "Sc3CrO6", "space_group": "R-3", "property": "the optical frequencies, with the atoms that move in each", "method": {"name": "lattice dynamics at Γ, starting from the crystal as relaxed in PBE+D3", "program": "our DFT code", "run_in": "PBE+D3", "as_run": ["Our DFT code calculated the vibrations at Γ by perturbation theory in PBE+D3, for the relaxed crystal, in its magnetic order and averaged over that order's domains."], "in_general": "The harmonic frequencies at the zone centre of the primitive cell are calculated in the ground state's own method and magnetic order, for a metal or an insulator. They leave out the longitudinal shift, anharmonicity and the rest of the zone, so they can't show that a crystal is stable. Against 15 or more crystals' measurements, r²SCAN's and HSE06's highest frequency was typically 2 or 3% off, more if soft. Our DFT code gives the force constants, or VASP the forces on displaced atoms, from which our own scripts take them. The scripts impose the crystal's symmetry and the acoustic sum rule, and find the modes."}, "notes": ["Our DFT code calculated the vibrations at Γ by perturbation theory in PBE+D3, for the relaxed crystal, in its magnetic order and averaged over that order's domains."], "values": {"lowest_optical_vibration_at_Γ_in_cm⁻¹": 160, "highest_vibration_at_Γ_without_the_longitudinal_shift_in_cm⁻¹": 677}, "structure": {"cell": {"a": 8.773, "c": 10.194}, "sites": [["Sc", "18f", 0.043, 0.2674, 0.2044], ["Cr", "3a", 0, 0, 0], ["Cr", "3b", 0, 0, 0.5], ["O", "18f", 0.0242, 0.2082, 0.4005], ["O", "18f", 0.0276, 0.1869, 0.8787]], "relaxed_in": "PBE+D3", "starting_structure": "a calculated one from the Alexandria database"}, "notes_on_the_results": {"notes": ["Optical vibrations at Γ in cm⁻¹, each with the element that has the largest share of its kinetic energy: 160 (×2, 58% Sc), 167 (51% Sc), 205 (90% Sc), 214 (×2, 42% Cr), 226 (×2, 87% Sc), 234 (65% Sc), 244 (92% Sc), 263 (×2, 52% O), 275 (64% Cr), 303 (×2, 41% O), 307 (×2, 62% O), 317 (68% O), 322 (×2, 43% O), 323 (50% O), 342 (68% O), 348 (×2, 56% O), 363 (×2, 64% O), 372 (83% O), 379 (×2, 66% Sc), 389 (92% O), 389 (×2, 61% O), 390 (76% O), 410 (×2, 86% O), 414 (66% O), 419 (×2, 60% O), 422 (80% O), 437 (97% O), 456 (58% O), 458 (×2, 77% O), 502 (×2, 93% O), 515 (75% O), 521 (×2, 89% O), 556 (×2, 99% O), 579 (96% O), 616 (×2, 91% O), 621 (×2, 97% O), 645 (96% O), 677 (98% O). In a polar crystal these are the transverse frequencies.", "Each element's frequency in cm⁻¹, if one of its atoms moved in every primitive cell, all in step, with the other atoms held, as a root mean square over sites and directions: Sc 300, Cr 330 and O 451. The root mean square of all the frequencies at Γ, with the three acoustic ones as zero, is 400 cm⁻¹."]}, "run_times": {"this_calculation": ["Our DFT code, PBE+D3 DFPT Γ-point phonons with their ground state (40 atoms, 50 k-points, spin-polarised): 70 min on 16 vCPUs (AMD EPYC)."]}}